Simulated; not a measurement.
{"formula": "Ca2FeO4", "space_group": "Pbam", "property": "relaxed structure and formation energy", "method": {"name": "r²SCAN+U (U = 2.5 eV on Fe)", "program": "dft", "known_error": "On oxides and halides with a U in our tests, it missed measured formation enthalpies by 0.03 eV per atom and volumes by 1% on average. Its competing phases and elements may have used any of our builds. Put on one zero, their energies agreed within 0.13 meV per atom in nine of ten, but about one magnetic run in fifty ended in another state."}, "notes": ["A learned potential took the relaxation's first steps, and DFT finished it. No distortion of lower symmetry was looked for, except any that an order of spins or orbitals brings, so the crystal may be unstable against one.", "The hull is built from a list of measured and predicted phases of these elements, in the same method. Most of those were relaxed by a learned potential and then loosely by DFT, which in a few left the potential's cell as it was.", "The energies of the metals with a U, and of O₂, F₂ and Cl₂, each have a shift that is fitted to measured formation enthalpies.", "A label such as O1 counts that element's sites, in the structure's order.", "The formation energy is relative to fcc Ca, Fe's fitted energy and O₂'s fitted energy.", "r²SCAN+U can choose the wrong magnetic order, or give one to a crystal that really has none."], "caution": "Some of these results are doubtful; see the notes after them.", "structure": {"cell": {"a": 5.728, "b": 9.077, "c": 3.215}, "sites": [["Ca", "4g", 0.0877, 0.3184, 0], ["Fe", "2b", 0, 0, 0.5], ["O", "4g", 0.2209, 0.0534, 0], ["O", "4h", 0.12, 0.8142, 0.5]], "relaxed_in": "r²SCAN+U (U = 2.5 eV on Fe)", "before_relaxation": {"source": "a calculated one from the Open Quantum Materials Database", "space_group": "Pbam", "cell": {"a": 5.71, "b": 9.063, "c": 3.209}, "sites": [["Ca", "4g", 0.0875, 0.3188, 0], ["Fe", "2b", 0, 0, 0.5], ["O", "4g", 0.2227, 0.0538, 0], ["O", "4h", 0.1213, 0.8128, 0.5]]}}, "values": {"formation_energy_eV_per_atom": -2.501, "energy_above_hull_meV_per_atom": 34, "band_gap_eV": 0.0, "states_at_fermi_level_per_eV_per_atom": 0.03, "unenhanced_sommerfeld_coefficient_mJ_per_K2_per_mol_of_atoms": 0.07, "density_g_per_cm3": 3.97, "volume_Å3_per_atom": 11.94, "magnetic_order": "ferromagnetic", "kind_of_order_is_decided_in_this_method": false, "net_moment_μB_per_formula_unit": 4.0, "dimensions_of_bonding": 3, "is_polar": false, "nearest_neighbours_Å": {"Fe–O": 1.82, "Ca–O": 2.32}, "neighbours": {"Ca": "7 O at 2.32 to 2.52 Å", "Fe": "6 O (2 at 1.82 and 4 at 2.10 Å, the nearest two 180° apart) [FeO₆ octahedron, uneven bonds, angles 80 to 100°]", "O1": "2 Fe at 2.10 Å (100° apart) and 3 Ca (2 at 2.40 and 1 at 2.52 Å)", "O2": "1 Fe at 1.82 Å and 4 Ca (2 at 2.32 and 2 at 2.33 Å)"}, "shortest_distances_of_other_pairs_Å": {"Ca–Ca": 3.12, "Fe–Fe": 3.22, "Ca–Fe": 3.3}, "lowest_mixture_of_other_formulas": [{"formula": "Ca3Fe2O7", "space_group": "Cmc2_1", "share_of_atoms": 0.857, "formation_energy_eV_per_atom": -2.408, "structure_is_from": "the Materials Project"}, {"formula": "CaO", "space_group": "Fm-3m", "share_of_atoms": 0.143, "formation_energy_eV_per_atom": -3.293, "structure_is_from": "the Materials Project"}], "energy_above_that_mixture_meV_per_atom": 34}, "notes_on_the_results": {"notes": ["The states at the Fermi level are averaged over about 0.1 eV. Its bands overlap so little that this average may be what gives it most of them, so they and the Sommerfeld coefficient are only rough.", "Through its 7 O, Ca shares faces with 2 Ca, edges with 3 Ca and 4 Fe, and corners with 6 Ca and 2 Fe. Through its 6 O, Fe shares edges with 8 Ca and 2 Fe, and corners with 4 Ca.", "Another structure of this formula, one built by analogy in space group Pbca, lies 33 meV per atom below the crystal. That structure has a formation energy of −2.534 eV per atom and 11.9 Å³ per atom, and is listed with 28 atoms in its primitive cell. On its own mesh of k-points, that structure's gap is zero in r²SCAN+U (a full calculation may find another magnetic order, and a gap that differs by about 1 eV).", "The magnetic order is undecided, since the lowest states are too close to rank with confidence.", "The gap depends on the order: in r²SCAN+U and on the same k-points, another state, with opposed spins and no net moment, has a gap of 0.28 eV.", "Occupations of the d shells' natural orbitals, out of 1 for each spin, with U = 2.5 eV on Fe: Fe, majority 1.00 × 2, 0.99 × 2, 0.73 and minority 0.38, 0.31, 0.16 × 2, 0.07.", "The electrons with a U may settle in several states, and this is the lowest that a search found in this cell.", "Any gap is under 0.05 eV, as the valence and conduction bands touch or nearly do.", "The crystal comes out as a metal with its U, which suits insulators: a U favours moments, and an order of charges or orbitals that would open a gap can be missed."]}, "run_times": {"relaxation_and_ground_state": ["The learned potential PET-OMat, first guess at the structure, which DFT may not use (14 atoms): 9 s on 4 vCPUs (Intel Xeon).", "r²SCAN+U single point, 20 runs (14 atoms): from 13 s (112 k-points, light settings) to 26 s (60 k-points, spin-polarised) on 4 vCPUs (Intel Xeon), summing to 6.2 min.", "r²SCAN+U single point, 11 runs (spin-polarised): from 15 s (28 atoms, 56 k-points, light settings) to 2.0 min (28 atoms, 264 k-points) on 16 vCPUs (Intel Xeon), summing to 6.8 min.", "r²SCAN+U search for the lowest filling of the orbitals, 2 runs (14 atoms, 20 k-points, spin-polarised, light settings): 16 to 28 s each on 4 vCPUs (Intel Xeon).", "r²SCAN+U relaxation, 2 runs (14 atoms, spin-polarised): 33 s (240 k-points, 5 steps) and 68 s (528 k-points, 4 steps) on 16 vCPUs (Intel Xeon).", "r²SCAN+U single point with band energies, 5 runs (14 atoms, 528 k-points, spin-polarised): from 19 s (bands at 375 k-points) to 1.7 min (bands at 374 k-points) on 16 vCPUs, summing to 4.2 min.", "Together these used 3.9 vCPU-hours."]}}